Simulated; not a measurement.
{"formula": "ZnAl2O4", "space_group": "Fd-3m", "property": "a first look at the mean thermal expansion and, from orthorhombic up, each axis's", "method": {"name": "quasi-harmonic phonons in a learned potential, starting from the crystal as relaxed in r²SCAN", "program": "the learned potential PET-OMAD", "settings": {"potential": "PET-OMAD"}, "run_in": "PET-OMAD", "by_quantity": ["bulk modulus: PET-OMAD, Reuss's bound at 300 K, on a structure that the potential relaxed and DFT didn't", "Grüneisen parameter, linear thermal expansion: PET-OMAD, quasi-harmonic to first order, on a structure that the potential relaxed and DFT didn't, at 300 K", "heat capacity: PET-OMAD, quasi-harmonic to first order, at constant pressure, on a structure that the potential relaxed and DFT didn't, at 300 K", "mean linear thermal expansion: PET-OMAD, quasi-harmonic to first order, on a structure that the potential relaxed and DFT didn't"], "in_general": "The potential, not DFT, relaxes the crystal, whose phonons are calculated with it pulled and pushed. Grüneisen's relation gives the expansion, at the volume of 0 K. A potential's phonons can change erratically with strain. Which axis expands most is often wrong. The potential gives the forces and stresses. Our own scripts relax the crystal and take its compliance and force constants by finite differences, phonopy interpolates those, and the scripts sum over the modes.", "caveats": ["This first-order formula was chosen here over the full quasi-harmonic one because it matched measured expansions better, and this crystal may have been among those compared."]}, "values": {"mean_linear_thermal_expansion_at_300_K_by_a_learned_potential_in_10⁻⁶/K": 6.1, "mean_linear_thermal_expansion_from_300_to_1000_K_by_a_learned_potential_in_10⁻⁶/K": 8.2, "mean_Grüneisen_parameter_at_300_K_by_a_learned_potential": 1.17, "thermal_pressure_coefficient_at_300_K_by_a_learned_potential_in_MPa/K": 3.53, "Reuss_bulk_modulus_at_300_K_by_a_learned_potential_in_GPa": "190.2 (and 197.7 at 0 K without vibrations)", "heat_capacity_at_constant_pressure_at_300_K_by_a_learned_potential_in_J/(K·mol_of_atoms)": 17.5, "thermal_expansion_along_a_at_300_K_by_a_learned_potential_in_10⁻⁶/K": 6.1, "thermal_expansion_along_b_at_300_K_by_a_learned_potential_in_10⁻⁶/K": 6.1, "thermal_expansion_along_c_at_300_K_by_a_learned_potential_in_10⁻⁶/K": 6.1}, "structure": {"origin_choice": 2, "cell": {"a": 8.079}, "sites": [["Zn", "8a", 0.125, 0.125, 0.125], ["Al", "16d", 0.5, 0.5, 0.5], ["O", "32e", 0.2641, 0.2641, 0.2641]], "relaxed_in": "r²SCAN", "starting_structure": "a measured one from the Crystallography Open Database"}, "notes_on_the_results": {"notes": ["Thermal expansion, quasi-harmonic to first order, in the learned potential PET-OMAD, which learned PBEsol. The potential itself relaxed the crystal, to 9.48 Å³ per atom, and every value here is for that structure, which DFT didn't relax. The phonons are on a dense mesh, with the crystal pulled and pushed a little. It leaves out electrons, spins, defects, melting and other changes of phase, and any anharmonicity beyond the modes' shift with strain.", "At 300 K the mean linear coefficient is 6.1 × 10⁻⁶/K. The mean coefficient is 1.1 at 100 K, 4.1 at 200 K, 7.3 at 400 K, 7.9 at 500 K, 8.5 at 700 K, 8.9 at 1000 K and 9.0 at 1300 K, and averages 8.2 from 300 to 1000 K. The modes and the stiffness are kept as at 0 K, so a real crystal's coefficient usually rises further when hot.", "At 300 K the coefficient is the mean Grüneisen parameter, 1.17, times the heat capacity, 3.01 J/(K cm³), over three times the bulk modulus, 191.8 GPa by Reuss's bound, all at the volume that zero-point motion gives at 0 K. The first two multiply to the thermal pressure coefficient, by which the pressure rises at fixed volume: 3.53 MPa/K.", "The lowest third of the modes, at 230 cm⁻¹ on average and with 40% of their kinetic energy on Zn, have a Grüneisen parameter of 0.78, and add 1.8 × 10⁻⁶/K to the mean coefficient. For the middle third (446 cm⁻¹, 65% on O) those are 1.51 and 2.6, and for the highest (624 cm⁻¹, 80% on O) 1.39 and 1.7.", "Zero-point motion changes the static crystal's volume by +0.94%, and warming to 300 K by a further +0.24%. That takes the bulk modulus from the static crystal's 197.7 GPa to 190.2. The heat capacity at 300 K is 17.4 J/(K·mol of atoms) at constant volume, and 17.5 at constant pressure."]}, "run_times": {"this_calculation": ["The learned potential PET-OMAD, relaxation (14 atoms): 10 s on 4 vCPUs (Intel Xeon).", "The learned potential PET-OMAD, relaxation, and quasi-harmonic phonons in supercells (14-atom unit cell): 64 s on 4 vCPUs (Intel Xeon).", "Together these used 4.9 vCPU-minutes."]}}